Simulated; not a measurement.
{"formula": "Ac2TiN3H", "space_group": "Immm", "property": "electric field gradients and quadrupole couplings", "method": {"name": "r²SCAN", "program": "dft", "known_error": "In our tests on 74 crystals, 83 quadrupole couplings of various elements lay typically 10% from the measured ones, and within 25% four times in five, though small ones can be far off."}, "notes": ["The gradients are for atoms at rest. Vzz is the tensor's principal value of largest size. A coupling is the size of eQVzz/h, for the isotope's tabulated quadrupole moment Q (Stone, IAEA, INDC(NDS)-0833, 2021). A site's number counts its element's sites in the structure's order.", "We haven't compared a gradient at Ac with measurement, so the known error doesn't cover it.", "Our tests had no ²H, and no ¹⁴N in a molecule. Where water or a CH₃, NH₃ or NH₄ group turns, a measured coupling is an average, and can be far smaller.", "The values leave out spin–orbit coupling."], "caution": "The crystal's structure or ground state is in some doubt; see the notes after the results.", "structure": {"cell": {"a": 3.836, "b": 4.064, "c": 13.413}, "sites": [["Ac", "4i", 0, 0, 0.3532], ["Ti", "2a", 0, 0, 0], ["N", "2d", 0.5, 0, 0.5], ["N", "4i", 0, 0, 0.1547], ["H", "2b", 0, 0.5, 0.5]], "relaxed_in": "r²SCAN", "starting_structure": "a calculated one from the Alexandria database"}, "values": {"sites": {"Ac": {"Vzz_1e21_V_per_m2": 7.32, "asymmetry": 0.74}, "Ti": {"Vzz_1e21_V_per_m2": 12.9, "asymmetry": 0.02, "isotope": "49Ti", "quadrupole_coupling_size_MHz": 76.7, "highest_NQR_line_MHz": 16.4}, "N1": {"Vzz_1e21_V_per_m2": 3.45, "asymmetry": 0.29, "Vzz_axis": "along a", "isotope": "14N", "quadrupole_coupling_size_MHz": 1.7, "highest_NQR_line_MHz": 1.4}, "N2": {"Vzz_1e21_V_per_m2": 2.21, "asymmetry": 0.61, "Vzz_axis": "along a", "isotope": "14N", "quadrupole_coupling_size_MHz": 1.09, "highest_NQR_line_MHz": 0.986}, "H": {"Vzz_1e21_V_per_m2": 0.89, "asymmetry": 0.06, "isotope": "2H", "quadrupole_coupling_size_MHz": 0.061, "highest_NQR_line_MHz": 0.047}}}, "ground_state": {"method": "r²SCAN", "program": "dft", "energy_above_hull_meV_per_atom": 4, "magnetic_order": "none"}, "notes_on_the_results": {"notes": ["By Löwdin's projections, N1's p orbital along the axis of Vzz holds 1.30 electrons, and the two across it 1.41 each on average; N2's p orbital along the axis of Vzz holds 1.31 electrons, and the two across it 1.39 each on average. These counts move charge from anions to cations, so they compare only between sites with like neighbours, and to about 0.03 electron. In our tests an imbalance of under 0.2 electron followed the gradient poorly.", "The remaining notes are on the crystal's structure and ground state.", "In r²SCAN, a gap as narrow as this crystal's is often half the real one, or less."]}, "run_times": {"this_property": ["r²SCAN single point with electric field gradients (7 atoms, 392 k-points): 18 s on 4 vCPUs (Intel Xeon).", "r²SCAN single point (7 atoms, 392 k-points): 21 s on 4 vCPUs (Intel Xeon).", "Together these used 2.6 vCPU-minutes."]}}